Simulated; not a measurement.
{"formula": "Cs4(HSeO4)(HSO4)3", "space_group": "P1", "property": "orbital make-up of the electronic states", "method": {"name": "r²SCAN, with Löwdin's projections of the states", "program": "our DFT code", "known_error": "In our tests on 61 crystals, our DFT code and VASP agreed within 0.05 eV on a centre and 1 point on a share nine times in ten, but another choice of orbitals often changes a share by 10 to 60% of itself, and typically moves a centre by 0.1 eV, or by 0.3 for an early metal's d and 0.7 for a metal's p."}, "notes": ["Our DFT code projects the states on free atoms' orbitals, made orthogonal by Löwdin's method, and our own script averages over energy, so counts and shares are approximate.", "A shell's centre is the mean energy of the middle 80% of its filled states, over all its element's atoms, and its marks are the means around their 10% and 90% points. Its count includes its share of the bonds, so a formally empty shell has one too.", "Energies are from the valence-band top, and states are counted down to −12 eV, or −17 for Cs 5p. A shell may have gaps between its marks, so its centre is a mean and needn't be a level. Weight in a distant band can pull a mark far out, and the centre too.", "The shares of the highest filled and the lowest empty state are means over any states that are degenerate with them. Those within 0.3 eV can differ, since a flatter band nearby can outweigh that state.", "The empty d shell of Cs isn't projected on, so the other atoms' shares take in part of that weight.", "These states are calculated without spin–orbit coupling, which would split Cs 5p and Se 4p.", "The remaining notes are on the crystal's structure and ground state.", "The gap in r²SCAN is typically 20 to 30% too narrow, by our tests."], "caution": "Some of these results are doubtful; see the notes after them.", "structure": {"cell": {"a": 7.76, "b": 7.838, "c": 8.261, "alpha": 89.86, "beta": 89.66, "gamma": 69.37}, "sites": [["Cs", "1a", 0, 0, 0], ["Cs", "1a", 0.0777, 0.4301, 0.4891], ["Cs", "1a", 0.4916, 1.0038, 0.7525], ["Cs", "1a", 0.5804, 0.4259, 0.2508], ["H", "1a", 0.2397, 0.8458, 0.3363], ["H", "1a", 0.3235, 0.5958, 0.931], ["H", "1a", 0.7386, 0.8449, 0.4204], ["H", "1a", 0.8412, 0.5948, 0.8315], ["Se", "1a", 0.5641, 0.4662, 0.756], ["S", "1a", 0.0051, 0.9697, 0.4954], ["S", "1a", 0.0669, 0.4643, 0.9951], ["S", "1a", 0.5092, 0.9636, 0.2577], ["O", "1a", 0.0956, 0.0252, 0.6279], ["O", "1a", 0.1479, 0.3252, 0.8731], ["O", "1a", 0.1543, 0.8042, 0.4047], ["O", "1a", 0.1978, 0.5441, 0.0606], ["O", "1a", 0.3779, 0.8788, 0.2033], ["O", "1a", 0.4012, 0.6452, 0.8595], ["O", "1a", 0.4304, 0.1094, 0.3746], ["O", "1a", 0.4641, 0.4079, 0.6057], ["O", "1a", 0.6029, 0.0144, 0.1237], ["O", "1a", 0.6561, 0.8005, 0.3525], ["O", "1a", 0.6496, 0.3038, 0.8864], ["O", "1a", 0.7089, 0.5638, 0.6965], ["O", "1a", 0.8731, 0.8861, 0.5521], ["O", "1a", 0.9239, 0.6335, 0.9051], ["O", "1a", 0.9287, 0.1121, 0.3752], ["O", "1a", 0.9698, 0.4067, 0.1224]], "relaxed_in": "r²SCAN", "starting_structure": "a calculated one from the Materials Project"}, "values": {"filled_shells": {"Cs 5p": {"electrons_per_atom": 6.0, "centre_eV": -5.53, "lower_mark_eV": -6.1, "upper_mark_eV": -4.6}, "H 1s": {"electrons_per_atom": 0.4, "centre_eV": -7.98, "lower_mark_eV": -10.1, "upper_mark_eV": -3.7}, "Se 4p": {"electrons_per_atom": 1.5, "centre_eV": -5.35, "lower_mark_eV": -7.6, "upper_mark_eV": -3.3}, "S 3p": {"electrons_per_atom": 1.3, "centre_eV": -5.89, "lower_mark_eV": -8.8, "upper_mark_eV": -3.4}, "O 2p": {"electrons_per_atom": 4.9, "centre_eV": -2.64, "lower_mark_eV": -6.9, "upper_mark_eV": -0.3}}, "shares_within_0.3_eV_of_the_valence_band_top_percent": {"O 2p": 99, "the rest": 1}, "shares_within_0.3_eV_of_the_conduction_band_bottom_percent": {"O 2p": 43, "H 1s": 2, "the rest": 54}, "shares_of_the_highest_filled_state_percent": {"O 2p": 99, "the rest": 1}, "shares_of_the_lowest_empty_state_percent": {"O 2p": 35, "H 1s": 2, "the rest": 62}}, "ground_state": {"method": "r²SCAN", "program": "our DFT code", "energy_above_hull_meV_per_atom": 1, "magnetic_order": "none"}, "notes_on_the_results": {"notes": ["What a shell has below the lowest energy that is counted, as in the 2s bands of N, O and F, is left out, so its count can be short. That limit may run through a band here, so the marks and centres of H 1s may depend on it.", "The highest energy at which Cs 5p holds most of the states is −5.22 eV, with no empty range between that and the next filled states.", "The rest of the states lies in shells that aren't named, such as most elements' outer s, or in no orbital, as between the atoms. At the conduction-band bottom it is so large that the named shells are a poor description. Most metals' empty p shells aren't projected on, so their neighbours' counts and shares take in part of that weight."]}, "run_times": {"this_property": ["Our DFT code, r²SCAN single point with density of states (28 atoms, 48 k-points, 448-point k-mesh for the density of states): 4.8 min on 16 vCPUs (Intel Xeon)."]}}